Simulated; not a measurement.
{"formula": "Cs2CoMnS4", "space_group": "Fddd", "property": "band gap", "method": {"name": "HSE06, without phonons or spin–orbit coupling", "program": "dft", "known_error": "In our tests on 44 magnetic insulators of 3d metals, HSE06 missed the measured gap, mostly an edge of absorption, by 0.7 eV on average, and was usually too wide."}, "notes": ["The least direct gap is taken within one spin.", "HSE06's band edges were sought on its k-mesh, at points where the ground state's bands lie at or near their edges, and where its own levels pointed to a narrower gap. So a place that symmetry doesn't fix is usually taken from those bands, and is only rough.", "HSE06 can open a false gap in a magnetic chalcogenide, pnictide or intermetallic compound of V, Cr, Fe, Co or Ni that is really a metal, or make a real gap far too wide: in one of our tests three times the measured one.", "Coordinates of k are in the reciprocal axes of the conventional cell.", "The remaining notes are on the crystal's structure and ground state.", "r²SCAN's large moments can open a gap in a chalcogenide or pnictide of Fe, Co or Ni that is really a metal, as FeSe is, though a real gap may also be over twice as wide.", "r²SCAN+rVV10 can choose the wrong magnetic order, or give one to a crystal that really has none."], "caution": "The crystal's structure or ground state is in some doubt; see the notes after the results.", "structure": {"origin_choice": 2, "cell": {"a": 5.381, "b": 13.92, "c": 24.098}, "sites": [["Cs", "16g", 0.125, 0.125, 0.4474], ["Co", "8a", 0.125, 0.125, 0.125], ["Mn", "8b", 0.125, 0.125, 0.625], ["S", "32h", 0.1287, 0.2849, 0.9263]], "relaxed_in": "r²SCAN+rVV10", "starting_structure": "a calculated one from the Alexandria database"}, "values": {"band_gap_eV": 0.88, "gap_type": "indirect", "valence_top_at": "near k = (0.5, 0.03, 0.05)", "conduction_bottom_at": "zone-boundary point k = (0, 1, 1)", "least_direct_gap_eV": 1.05, "least_direct_gap_at": "near k = (0.5, 0.03, 0.05)"}, "ground_state": {"method": "r²SCAN+rVV10", "program": "dft", "energy_above_hull_meV_per_atom": 5, "band_gap_eV": 0.1, "magnetic_order": "ferrimagnetic"}, "notes_on_the_results": {"notes": ["Both edges belong to the spin of the negative moments.", "The remaining notes are on the crystal's structure and ground state.", "The crystal lies 5 meV per atom above another structure of this formula, one from our own calculations in space group Imm2."]}, "run_times": {"this_property": ["HSE06 single point with band energies (16 atoms, 24 k-points, bands at 1 k-point, spin-polarised): 69 s on 16 vCPUs (Intel Xeon).", "PBEsol+U single point (16 atoms, 9 k-points, spin-polarised): 10 s on 4 vCPUs (Intel Xeon).", "HSE06 single point (16 atoms, 24 k-points, spin-polarised): 48 s on 16 vCPUs (AMD EPYC).", "Together these used 32 vCPU-minutes."]}}